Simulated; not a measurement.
{"material": "amorphous SiO₂/largely crystalline HfO₂ with an oxide layer of 50% Ac and 50% Ce, at 3.6×10¹⁴ cations/cm²", "family": "thinner and thicker dipole layers between amorphous silica and largely crystalline hafnia", "design": {"dopant": "Ce", "codopant": "Ac", "share": 50, "cations": 4}, "added_cations_1e14_per_cm2": {"Ac": 1.81, "Ce": 1.81}, "method": "Learned potentials made this structure. NEP89 quenched the two films, and PET-MAD relaxed them, and then, with every mass set to 25 u, melted the middle of the stack at 5000 K, held it at 3200 K for 4.5 ps, cooled it to 1400 K in 9 ps and then to 100 K, and relaxed it. r²SCAN at 500 eV (PAW, Γ point, dipole correction) then relaxed it for up to 12 steps, towards 0.12 eV/Å. Atoms tagged 0 stayed where the potentials put them, and those tagged 2 moved as one body. The undoped stacks' and crystalline oxides' values were calculated beforehand in the DFT code, with the same PAW files. A threshold shift is the vacuum step of a blank, which is the same stack with a layer of HfO₂, less this stack's. The blank's layer has as many cations as this one. What HSE06 adds to the blank is taken from a blank with eight. No cell was tested for whether bonds still join the silica to the hafnia.", "check_against_measurements": "At this dose the method failed its check. With La, Al and Y, mean shifts from the blank were 0.165 V off, where predicting no shift gives 0.166, though the three came out in the measured order. From the stack with no layer, which wasn't the check's zero, they were 0.05 V off. The measured values were interpolated or scaled from other doses, and the other elements and quantities are unchecked at this one. No measured shift was compared for Ac. No measured shift was compared for Ce.", "limits": "There is no silicon channel, gate metal or fixed charge, and the layer was put at the interface by hand. The potentials have no explicit long-range electrostatics. PET-MAD's energies favour large dipoles more than r²SCAN's do, so it probably exaggerates differences between layers. The slab's free faces can set its gap. The melt's height is fixed by an assumed volume for each oxide, which the added thickness mostly repeats.", "note": "This is one small glass. Its step scatters from glass to glass by 0.6 to 1.2 V, depending on the layer, so only the mean of many is a prediction. A state's shares are as the DFT code divides it among the atoms, and another division would give other shares.", "zero_of_the_shifts": "The blank only adds HfO₂ to HfO₂, which should shift nothing, yet its vacuum step lies 0.21 ± 0.05 V from that of the stack with no layer, for an unknown cause. So the zero of these shifts is unsure by about that much, and those from the blank were mostly more negative than the measured ones.", "threshold_shift_of_all_cells_V": {"mean": -0.385, "standard_error": 0.079, "cells": 124, "mean_from_the_stack_with_no_layer": -0.179}, "r2SCAN": {"vacuum_step_hafnia_less_silica_eV": -0.819, "slab_gap_eV": 1.289, "highest_filled_state_shares": {"O": 0.94, "Si": 0.0, "Hf": 0.04, "Ce": 0.0, "Ac": 0.02}, "lowest_empty_state_shares": {"O": 0.05, "Si": 0.0, "Hf": 0.0, "Ce": 0.95, "Ac": 0.0}, "threshold_shift_V": -1.024, "largest_force_left_eV_per_angstrom": 0.051, "dopants": {"Ac": {"effective_coordination_number": 6.0, "oxygen_bond_angstrom": 2.519, "share_of_its_oxygens_on_Si": 0.45, "share_of_its_oxygens_on_Hf": 0.64}, "Ce": {"effective_coordination_number": 5.08, "oxygen_bond_angstrom": 2.218, "share_of_its_oxygens_on_Si": 0.18, "share_of_its_oxygens_on_Hf": 0.82}}, "Si_O_Si_bridges": 45, "oxygens_on_one_Si": 6, "O_O_bonds": 0}, "structure_from_the_learned_potentials": {"cell_angstrom": [10.5, 10.5, 28.0], "elements": "O Si O Si O O O Si Si Si Si O O O O O O O Si O O O O O O O O Si Si O O O Si Si Si Si O O O O O Si O Si Si O O Si O O O Si Si Si O O Si O O O O O O O O O O Si Si O O Si O O O Hf Hf O O O O Hf Hf O O Hf O O O Hf Hf O Hf O O O O O O Hf Hf Hf O Hf Hf O O O O O O O O O Hf Hf Hf O O O O Hf Hf O O O Hf O O Hf O Hf Hf O Hf O O O O Hf O O O O O Ce O O O Ac Ac O Ce O O", "tags": "00011100100010000111001100100010110000110000111000011111110011111011111012211122112222122111112111222211121111111112222122222211112121212212222211111111111", "positions_angstrom": [[5.39, 8.342, 5.845], [2.246, 3.444, 5.929], [2.34, 6.485, 7.913], [3.544, 8.81, 11.036], [9.088, 5.146, 10.723], [6.408, 9.259, 13.328], [1.194, 2.421, 5.211], [0.856, 8.887, 6.427], [7.777, 4.36, 10.161], [4.861, 2.137, 6.543], [2.404, 6.354, 6.284], [0.125, 1.775, 7.536], [9.541, 9.596, 10.512], [1.341, 10.381, 5.99], [5.27, 7.155, 8.161], [6.27, 3.005, 6.555], [5.158, 4.375, 8.404], [3.305, 3.814, 9.93], [1.979, 1.189, 11.137], [5.946, 6.555, 13.081], [3.773, 2.955, 5.636], [7.704, 4.504, 8.439], [8.843, 10.322, 13.02], [5.669, 4.114, 13.917], [3.962, 6.274, 5.915], [1.108, 8.76, 8.025], [2.484, 8.07, 10.077], [6.443, 4.4, 7.408], [5.823, 9.786, 6.459], [7.312, 9.922, 5.87], [7.237, 0.31, 10.155], [1.628, 7.661, 5.689], [5.62, 5.038, 12.563], [6.82, 1.665, 10.907], [0.986, 2.712, 8.516], [5.941, 8.342, 9.016], [6.418, 5.698, 6.416], [5.719, 9.681, 8.087], [3.057, 10.439, 11.179], [0.381, 8.818, 12.81], [4.353, 1.982, 8.095], [0.433, 1.247, 6.033], [5.031, 0.62, 5.985], [8.786, 10.09, 6.422], [10.108, 9.946, 12.002], [5.017, 8.62, 10.337], [3.498, 8.209, 12.508], [1.553, 7.498, 8.926], [9.752, 8.802, 6.16], [9.444, 0.815, 5.571], [1.853, 4.984, 5.594], [2.775, 4.017, 11.434], [0.146, 5.13, 10.232], [6.236, 7.822, 14.132], [0.606, 0.732, 11.865], [2.547, 2.491, 11.988], [7.285, 0.15, 13.524], [5.42, 2.334, 10.392], [0.121, 3.906, 9.164], [8.699, 10.322, 8.038], [7.519, 8.316, 9.376], [6.507, 4.822, 11.18], [1.341, 0.217, 15.373], [0.384, 6.593, 9.592], [1.618, 1.714, 9.646], [2.088, 3.343, 7.528], [1.342, 4.822, 11.343], [8.292, 9.773, 9.501], [4.567, 3.108, 9.228], [7.942, 2.781, 10.52], [6.741, 1.302, 12.489], [5.295, 6.881, 6.559], [6.016, 9.394, 17.16], [7.752, 0.619, 22.785], [7.424, 9.369, 20.971], [4.69, 5.92, 18.636], [7.319, 0.586, 17.195], [3.518, 4.125, 18.703], [10.193, 0.624, 22.734], [4.895, 9.376, 20.775], [0.654, 9.212, 17.283], [2.04, 4.128, 17.337], [1.062, 4.119, 21.26], [2.501, 4.118, 22.787], [4.942, 7.624, 22.733], [8.898, 5.869, 22.36], [8.731, 7.64, 18.86], [7.752, 4.119, 22.789], [2.175, 2.369, 20.972], [9.887, 2.37, 18.649], [9.794, 9.384, 18.737], [3.48, 0.66, 18.839], [9.951, 5.896, 18.656], [6.046, 0.742, 18.976], [2.502, 0.618, 22.786], [8.709, 0.618, 18.805], [8.495, 2.343, 17.044], [0.744, 0.622, 19.06], [7.424, 2.37, 20.973], [3.646, 5.868, 22.361], [3.647, 9.368, 22.36], [6.312, 4.121, 21.261], [8.625, 5.995, 17.009], [2.064, 7.631, 17.485], [1.907, 0.619, 17.299], [2.174, 9.369, 20.972], [3.212, 9.413, 17.036], [8.823, 4.152, 18.871], [0.843, 5.849, 17.163], [0.831, 4.146, 19.111], [0.792, 2.464, 17.188], [6.015, 4.106, 19.064], [5.825, 2.422, 16.82], [3.531, 7.659, 18.904], [4.638, 2.333, 18.619], [1.061, 0.619, 21.261], [8.898, 2.37, 22.362], [10.193, 4.124, 22.73], [10.147, 2.376, 20.776], [0.8, 7.554, 19.155], [7.753, 7.619, 22.786], [1.062, 7.619, 21.258], [8.897, 9.369, 22.361], [2.502, 7.618, 22.784], [10.146, 9.378, 20.774], [10.145, 5.878, 20.775], [4.622, 9.431, 18.617], [6.049, 7.608, 19.081], [8.547, 9.388, 16.998], [7.284, 7.656, 17.334], [2.174, 5.868, 20.972], [4.539, 2.876, 15.212], [6.311, 7.619, 21.26], [3.348, 6.033, 16.973], [6.311, 0.619, 21.26], [6.004, 5.968, 17.087], [7.424, 5.868, 20.974], [10.193, 7.624, 22.731], [4.362, 1.328, 14.229], [3.647, 2.368, 22.362], [4.897, 2.375, 20.778], [4.942, 4.123, 22.733], [4.943, 0.621, 22.732], [4.895, 5.878, 20.776], [3.935, 4.905, 12.234], [7.403, 4.209, 17.222], [3.299, 2.271, 16.892], [1.895, 7.631, 15.265], [7.374, 0.546, 15.071], [10.082, 8.921, 15.056], [3.246, 9.829, 14.271], [2.929, 4.196, 15.204], [3.347, 6.259, 14.613], [7.484, 7.651, 15.135], [4.818, 7.865, 14.951]]}, "structure_after_r2SCAN": {"cell_angstrom": [10.5, 10.5, 28.0], "elements": "O Si O Si O O O Si Si Si Si O O O O O O O Si O O O O O O O O Si Si O O O Si Si Si Si O O O O O Si O Si Si O O Si O O O Si Si Si O O Si O O O O O O O O O O Si Si O O Si O O O Hf Hf O O O O Hf Hf O O Hf O O O Hf Hf O Hf O O O O O O Hf Hf Hf O Hf Hf O O O O O O O O O Hf Hf Hf O O O O Hf Hf O O O Hf O O Hf O Hf Hf O Hf O O O O Hf O O O O O Ce O O O Ac Ac O Ce O O", "tags": "00011100100010000111001100100010110000110000111000011111110011111011111012211122112222122111112111222211121111111112222122222211112121212212222211111111111", "positions_angstrom": [[5.39, 8.342, 5.845], [2.246, 3.444, 5.929], [2.34, 6.485, 7.913], [3.542, 8.81, 11.013], [9.112, 5.146, 10.731], [6.375, 9.41, 13.144], [1.194, 2.421, 5.211], [0.856, 8.887, 6.427], [7.819, 4.369, 10.117], [4.861, 2.137, 6.543], [2.404, 6.354, 6.284], [0.125, 1.775, 7.536], [9.584, 9.598, 10.388], [1.341, 10.381, 5.99], [5.27, 7.155, 8.161], [6.27, 3.005, 6.555], [5.158, 4.375, 8.404], [3.286, 3.834, 9.876], [2.005, 1.217, 11.095], [6.018, 6.703, 12.823], [3.773, 2.955, 5.636], [7.704, 4.504, 8.439], [8.874, 10.326, 12.848], [5.773, 4.309, 13.792], [3.962, 6.274, 5.915], [1.108, 8.76, 8.025], [2.494, 8.074, 10.055], [6.443, 4.4, 7.408], [5.823, 9.786, 6.459], [7.312, 9.922, 5.87], [7.226, 0.308, 10.124], [1.628, 7.661, 5.689], [5.674, 5.16, 12.415], [6.849, 1.705, 10.82], [0.986, 2.712, 8.516], [5.941, 8.342, 9.016], [6.418, 5.698, 6.416], [5.719, 9.681, 8.087], [3.062, 10.441, 11.184], [0.48, 8.866, 12.59], [4.353, 1.982, 8.095], [0.433, 1.247, 6.033], [5.031, 0.62, 5.985], [8.786, 10.09, 6.422], [10.157, 9.988, 11.847], [5.018, 8.634, 10.33], [3.498, 8.151, 12.464], [1.553, 7.498, 8.926], [9.752, 8.802, 6.16], [9.444, 0.815, 5.571], [1.853, 4.984, 5.594], [2.8, 4.049, 11.386], [0.16, 5.136, 10.227], [6.3, 7.94, 13.908], [0.578, 0.829, 11.735], [2.574, 2.524, 11.935], [7.349, 0.234, 13.366], [5.432, 2.364, 10.361], [0.121, 3.906, 9.164], [8.699, 10.322, 8.038], [7.516, 8.307, 9.369], [6.533, 4.855, 11.055], [1.47, 0.416, 15.106], [0.381, 6.596, 9.579], [1.693, 1.712, 9.586], [2.088, 3.343, 7.528], [1.362, 4.848, 11.332], [8.277, 9.767, 9.477], [4.558, 3.115, 9.213], [7.987, 2.787, 10.417], [6.828, 1.432, 12.402], [5.295, 6.881, 6.559], [6.113, 9.587, 16.875], [7.846, 0.828, 22.472], [7.517, 9.578, 20.659], [4.792, 6.107, 18.328], [7.419, 0.776, 16.957], [3.61, 4.327, 18.406], [10.286, 0.833, 22.421], [4.989, 9.584, 20.462], [0.77, 9.414, 17.012], [2.117, 4.326, 17.051], [1.155, 4.328, 20.947], [2.594, 4.326, 22.474], [5.036, 7.832, 22.421], [8.991, 6.078, 22.047], [8.822, 7.829, 18.591], [7.845, 4.328, 22.476], [2.268, 2.578, 20.66], [9.971, 2.573, 18.342], [9.891, 9.58, 18.448], [3.572, 0.859, 18.544], [10.04, 6.098, 18.347], [6.133, 0.937, 18.693], [2.595, 0.827, 22.474], [8.804, 0.819, 18.538], [8.588, 2.528, 16.755], [0.828, 0.833, 18.76], [7.518, 2.579, 20.66], [3.74, 6.077, 22.048], [3.741, 9.576, 22.047], [6.405, 4.329, 20.949], [8.731, 6.209, 16.714], [2.171, 7.831, 17.21], [1.986, 0.827, 17.016], [2.267, 9.578, 20.659], [3.317, 9.611, 16.748], [8.911, 4.357, 18.549], [0.942, 6.047, 16.854], [0.921, 4.348, 18.799], [0.872, 2.667, 16.877], [6.115, 4.307, 18.748], [5.919, 2.606, 16.549], [3.635, 7.848, 18.609], [4.728, 2.535, 18.337], [1.154, 0.828, 20.948], [8.991, 2.578, 22.049], [10.286, 4.333, 22.418], [10.24, 2.585, 20.463], [0.894, 7.748, 18.848], [7.846, 7.828, 22.473], [1.155, 7.828, 20.946], [8.991, 9.578, 22.048], [2.595, 7.826, 22.472], [10.239, 9.587, 20.462], [10.239, 6.087, 20.462], [4.718, 9.63, 18.321], [6.145, 7.805, 18.775], [8.64, 9.566, 16.75], [7.385, 7.846, 17.064], [2.268, 6.076, 20.659], [4.598, 3.045, 14.991], [6.405, 7.828, 20.948], [3.449, 6.21, 16.668], [6.404, 0.827, 20.947], [6.112, 6.152, 16.791], [7.518, 6.077, 20.661], [10.286, 7.833, 22.418], [4.493, 1.54, 13.962], [3.74, 2.577, 22.049], [4.99, 2.584, 20.465], [5.035, 4.332, 22.42], [5.036, 0.829, 22.42], [4.989, 6.086, 20.464], [3.986, 4.968, 12.109], [7.496, 4.402, 16.9], [3.376, 2.476, 16.623], [1.984, 7.823, 15.028], [7.471, 0.672, 14.882], [10.177, 9.019, 14.832], [3.422, 9.986, 14.139], [2.968, 4.378, 14.894], [3.372, 6.434, 14.336], [7.592, 7.822, 14.85], [4.925, 7.922, 14.783]]}, "run_times": ["melt and quench of 2 cells with the learned potential PET-MAD, 64 runs (155 atoms): 1,849 to 4,348 s each on 4 vCPUs (AMD EPYC, Intel Xeon).", "r²SCAN relaxation, 128 runs (155 atoms): 403 to 8,822 s each on 16 vCPUs (AMD EPYC, Intel Xeon).", "HSE06 single point, 4 runs (155 atoms): 722 to 1,228 s each on 16 vCPUs (AMD EPYC, Intel Xeon)."]}